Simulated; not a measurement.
{"formula": "CaPt7Sb2P2", "space_group": "I4/mmm", "property": "optical response and colour of a metal", "method": {"name": "r²SCAN", "program": "dft", "known_error": "In our tests on 21 metals, its reflectance near 633 nm missed the measured one by 4 percentage points in the median, but by 19 to 28 in copper, TiN and AuAl₂, and in an earlier test by 38 in VN."}, "notes": ["The spectrum is that of independent particles, without local fields or spin–orbit coupling. The free electrons' damping isn't calculated, but taken as 0.1 eV. The transitions between bands are smeared by 0.1 eV, and their lifetimes, which would smooth peaks and dips, are left out.", "A reflectance is a flat surface's at normal incidence, and the colour is that of its mirror reflection in daylight. They and ε are means over polarisations. The film is free-standing and has that mean ε, and the sunlight is AM1.5G. The sphere is far smaller than the wavelength, and a value for a range is a mean over photon energy.", "The lowest plasmon is taken as the first energy at which ε₁ rises through zero with an ε₂ under 2, or under 5 if that zero is sharp. The strongest peak of energy loss can lie far higher. Over 8 eV ε₁ often grazes zero, so the plasmon can be many eV wide, and another zero could have counted. Its energy hasn't been tested against measurement."], "values": {"unscreened_plasma_energy_of_free_electrons_eV": 4.05, "least_unscreened_plasma_energy_over_polarisations_eV": 3.44, "polarisation_of_plasmon_and_onset": "across c", "lowest_plasmon_eV": 15.76, "interband_onset_eV": null, "reflectance_percent": {"450 nm": 59, "550 nm": 61, "633 nm": 57, "650 nm": 58}, "permittivity_at_633_nm": {"ε1": -1.3, "ε2": 24}, "interband_ε2": {"0.5 eV": 61, "0.75 eV": 36, "1 eV": 37, "1.25 eV": 40, "1.5 eV": 31, "2 eV": 24, "3 eV": 12, "5 eV": 6.6}, "plasmonic_quality_−ε1/ε2_at_633_nm": 0.05, "colour_CIELAB": {"L*": 81, "a*": -2, "b*": 0, "C*": 2}, "sunlight_absorbed_by_an_opaque_piece_percent": 38, "daylight_through_a_10_nm_film_percent": 17, "width_of_hyperbolic_range_eV": 0.0, "absorption_of_a_small_sphere_in_water_um2_per_um3": {"400 to 700 nm": 13, "700 to 1350 nm": 4.3}, "mean_interband_ε2_from_800_to_2500_nm": 39}, "structure": {"cell": {"a": 3.927, "c": 29.393}, "sites": [["Ca", "2a", 0, 0, 0], ["Pt", "2b", 0, 0, 0.5], ["Pt", "4e", 0, 0, 0.303], ["Pt", "8g", 0, 0.5, 0.0756], ["Sb", "4e", 0, 0, 0.2114], ["P", "4e", 0, 0, 0.3815]], "relaxed_in": "r²SCAN", "starting_structure": "a calculated one from the Alexandria database"}, "ground_state": {"method": "r²SCAN", "program": "dft", "energy_above_hull_meV_per_atom": 65, "magnetic_order": "none"}, "notes_on_the_results": {"notes": ["The free electrons' plasma energy is 4.05 eV (4.3 across c and 3.4 along c). The plasmon is given for light polarised across c, where the crystal conducts best. That polarisation's ε₁ first rises through zero at 0.97 eV, but with an ε₂ of 45 that is too damped to count as a plasmon. The lowest zero that is sharp, or has little loss, is the plasmon at 15.76 eV.", "For light polarised across c, the ε₂ of the transitions between bands is already over 1 at 0.3 eV, the lowest energy that is looked at, so no onset is given. A clear window, in which it stays under 1 just above the plasmon, is looked for only where the plasmon lies under 5 eV.", "At 633 nm, by axis, ε is −2.3 + 28i across c and 0.80 + 18i along c. Depending on the polarisation, it reflects 60% across c and 51% along c, a contrast of 9 points.", "The absorption of a small sphere of it in water has no strong, clear peak between 0.5 and 5 eV, but rises to 73 μm² per μm³ by 5 eV. The sphere's plasmon needs ε₁ near −3.5 and a small ε₂.", "From 3.83 eV to 5.24 eV, ε₁ is negative for one polarisation and positive for another, and that is the widest of several such stretches. But to count as hyperbolic it has to be larger in size than ε₂ in both, and no such range is 0.05 eV wide. Within that stretch it comes nearest at 4.16 eV, where ε is −3.6 + 6.7i across c and 1.1 + 9.6i along c."]}, "run_times": {"this_property": ["r²SCAN single point with independent-particle optics (12 atoms, 256 k-points, 128-point k-mesh for the optics, 196 bands, k·p interpolation between the k-points): 2.0 min on 4 vCPUs (AMD EPYC)."]}}